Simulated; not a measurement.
{"conductor": "Mo (bcc)", "boundary": "Σ37 (610)[001] symmetric tilt boundary", "disorientation_deg": 18.9, "series": ["The resistance of grain boundaries in Mo (bcc): symmetric tilt about [001]", "The resistance of the Σ37 (610)[001] symmetric tilt boundary in cubic conductors"], "method": "Landauer transmission at zero bias between two semi-infinite perfect crystals, from plane-wave PAW DFT in our DFT code, in r²SCAN, PBEsol and LAK (the meta-GGA of Lebeda, Aschebrock and Kümmel), all on one structure. The junction's potential comes from a slab of 223 atoms, with about 15 Å or more of each crystal, k-points that span 38 Å or more, a Gaussian smearing of 0.1 eV and no search for lower electronic states. Each crystal's potential comes from a bulk run of its own. The plane waves fade out smoothly around 450 eV in r²SCAN, 300 eV in PBEsol and 570 eV in LAK. The conductance per area, G, is averaged over the electrons' energies at 300 K, with the atoms at rest, and is summed over 306 inequivalent k-points in r²SCAN, which the program refined. With G₁ and G₂ the perfect crystals' ballistic conductances, the specific resistance is 1/G − (1/G₁ + 1/G₂)/2, a formula that takes the arriving electrons' directions to be randomised. 1 fΩ m² is 10⁻¹⁵ Ω m². In r²SCAN, PBEsol and LAK we left out the program's second self-consistent run, at 300 K and on refined k-points.", "structure_found_by": "The clean boundary is flat, ordered and at 0 K. 883 trials on interatomic potentials, ranked by the learned potential PET-MAD, proposed its forms. r²SCAN relaxed the best in a periodic bicrystal, whose boundaries are about 16 Å apart, and this is the lowest that ended soundly, or the simplest that ties with it. It was then set between two perfect crystals at r²SCAN's lattice, which were held at the offset of that bicrystal's grains, and r²SCAN relaxed the 28 Å between them again, in a slab with about 7 Å or more of each.", "tests": "On 15 ordered grain boundaries in 11 conductors, 25 Å of each crystal in the slab changed the resistance by at most 0.5%. Relaxing a region about 10 Å thicker around each of those boundaries changed its resistance by at most 2%. As a second code, SIESTA with TBtrans repeated 200 of our smaller ordered boundaries in PBEsol, on the same structures and by the same formula. Of those, 95 had a guest, and 183 were drawn at random. It gave no result on 2 more. Our DFT code's whole resistance differed from SIESTA's by a median 1.3%, and by at most 20%.", "lab_check": "This method missed its lab check. As a share of what measured polycrystals show for each boundary crossed, which is itself uncertain by up to twofold, the median resistance of clean coincidence boundaries was about 90% in Al, 20% in Cu and 20% in Ni. Against less certain measurements it was about 50% in Au and 80% in Mo. Aluminium's coherent twin resisted 9 times as much as in its one measurement, in each of two programs. Earlier studies by this method missed too, as real boundaries in bulk metals resisted more than the calculated ones.", "results": {"r²SCAN": {"specific_resistance_fOhm_m2": 0.508, "conductance_per_fOhm_m2": 0.759, "perfect_crystal's_ballistic_conductance_per_fOhm_m2": 1.24, "percent_of_channels_reflected": 38.6, "program's_estimate_of_the_k_sum's_error_in_the_conductance_percent": 0.9}, "PBEsol": {"specific_resistance_fOhm_m2": 0.488, "conductance_per_fOhm_m2": 0.7855, "perfect_crystal's_ballistic_conductance_per_fOhm_m2": 1.27, "percent_of_channels_reflected": 38.3, "program's_estimate_of_the_k_sum's_error_in_the_conductance_percent": 1.0}, "LAK": {"specific_resistance_fOhm_m2": 0.538, "conductance_per_fOhm_m2": 0.7272, "perfect_crystal's_ballistic_conductance_per_fOhm_m2": 1.19, "percent_of_channels_reflected": 39.1, "program's_estimate_of_the_k_sum's_error_in_the_conductance_percent": 0.9}}, "range_across_methods_as_percent_of_their_mean": 9.8, "resistivity_that_one_such_boundary_across_a_line_every_10_nm_would_add_uOhm_cm": {"r²SCAN": 5.08, "PBEsol": 4.88, "LAK": 5.38}, "copper_calculated_likewise": {"boundary": "Σ5 (210)[001] symmetric tilt boundary", "specific_resistance_fOhm_m2": {"r²SCAN": 0.142, "PBEsol": 0.14, "LAK": 0.146}, "this_boundary's_over_that": {"r²SCAN": 3.6, "PBEsol": 3.5, "LAK": 3.7}}, "the_boundary": {"about": "In r²SCAN, for the clean boundary in the periodic bicrystal. A bond joins atoms within 3.8 Å. An atom is disturbed if its neighbours lie, as a root mean square, over a tenth of the shortest bond from their places in either grain.", "lattice_constants_A": [3.151, 3.151, 3.151], "energy_J_m2": 1.894, "excess_volume_A3_per_A2": 0.2, "repeat's_area_A2": 60.4, "the_boundary's_plane_is": "a mirror", "disturbed_atoms_per_nm2": 21.5, "net_bonds_missing_per_nm2": 9.9, "shortest_distances_A": {"bicrystal": {"Mo–Mo": 2.54}, "bulk": {"Mo–Mo": 2.73}}}, "its_electrons": {"method": "r²SCAN", "percent_reflected_at_0.15_eV_below_the_Fermi_level_at_it_and_0.15_eV_above": [40, 39, 37], "least_and_most_Bader_charge_e": {"between_the_crystals": {"Mo": [-0.06, 0.09]}, "in_the_lower_crystal": {"Mo": 0.0}}}, "structure": {"repeat_in_the_plane_A": [[3.1508, 0.0, 0.0], [0.0, 19.1654, 0.0]], "lower_crystal": {"fills_the_heights_below_A": 1.783, "vectors_A": [[3.1508, 0.0, 0.0], [0.0, 19.1654, 0.0], [-1.5754, 8.0288, 0.259]], "atoms_A": [["Mo", 0.0, 0.0, 7.869]]}, "atoms_between_A": [["Mo", 1.575, 6.993, 1.906], ["Mo", 0.0, 15.018, 2.182], ["Mo", 1.575, 3.878, 2.419], ["Mo", 0.0, 11.915, 2.696], ["Mo", 1.575, 0.766, 2.943], ["Mo", 0.0, 8.809, 3.203], ["Mo", 1.575, 16.827, 3.468], ["Mo", 0.0, 5.695, 3.706], ["Mo", 1.575, 13.73, 4.0], ["Mo", 0.0, 2.582, 4.23], ["Mo", 1.575, 10.635, 4.51], ["Mo", 0.0, 18.641, 4.764], ["Mo", 1.575, 7.52, 4.997], ["Mo", 0.0, 15.541, 5.302], ["Mo", 1.575, 4.396, 5.508], ["Mo", 0.0, 12.447, 5.827], ["Mo", 1.575, 1.284, 6.049], ["Mo", 0.0, 9.344, 6.309], ["Mo", 1.575, 17.348, 6.586], ["Mo", 0.0, 6.22, 6.785], ["Mo", 1.575, 14.256, 7.137], ["Mo", 0.0, 3.099, 7.328], ["Mo", 1.575, 11.17, 7.641], ["Mo", 0.0, -0.008, 7.875], ["Mo", 1.575, 8.049, 8.08], ["Mo", 0.0, 16.053, 8.423], ["Mo", 1.575, 4.91, 8.58], ["Mo", 0.0, 12.977, 8.981], ["Mo", 1.575, 1.803, 9.158], ["Mo", 0.0, 9.886, 9.419], ["Mo", 1.575, 17.864, 9.691], ["Mo", 0.0, 6.739, 9.833], ["Mo", 1.575, 14.768, 10.299], ["Mo", 0.0, 3.61, 10.433], ["Mo", 1.575, 11.707, 10.806], ["Mo", 0.0, 0.513, 10.99], ["Mo", 1.575, 8.588, 11.146], ["Mo", 0.0, 16.554, 11.503], ["Mo", 1.575, 5.412, 11.603], ["Mo", 0.0, 13.485, 12.191], ["Mo", 1.575, 2.313, 12.293], ["Mo", 0.0, 10.433, 12.554], ["Mo", 1.575, 18.391, 12.745], ["Mo", 0.0, 7.266, 12.808], ["Mo", 0.0, 4.054, 13.548], ["Mo", 1.575, 15.215, 13.466], ["Mo", 1.575, 12.228, 14.094], ["Mo", 0.0, 1.076, 14.136], ["Mo", 1.575, 9.095, 14.188], ["Mo", 0.0, 17.036, 14.452], ["Mo", 1.575, 5.87, 14.479], ["Mo", 0.0, 7.668, 15.739], ["Mo", 1.575, 18.862, 15.739], ["Mo", 0.0, 10.776, 15.739], ["Mo", 1.575, 2.854, 15.739], ["Mo", 0.0, 13.987, 15.739], ["Mo", 1.575, 5.87, 16.999], ["Mo", 0.0, 17.036, 17.026], ["Mo", 1.575, 9.095, 17.29], ["Mo", 0.0, 1.076, 17.342], ["Mo", 1.575, 12.228, 17.384], ["Mo", 1.575, 15.215, 18.011], ["Mo", 0.0, 4.054, 17.929], ["Mo", 0.0, 7.266, 18.67], ["Mo", 1.575, 18.391, 18.733], ["Mo", 0.0, 10.433, 18.924], ["Mo", 1.575, 2.313, 19.185], ["Mo", 0.0, 13.485, 19.287], ["Mo", 1.575, 5.412, 19.875], ["Mo", 0.0, 16.554, 19.975], ["Mo", 1.575, 8.588, 20.332], ["Mo", 0.0, 0.513, 20.488], ["Mo", 1.575, 11.707, 20.672], ["Mo", 0.0, 3.61, 21.045], ["Mo", 1.575, 14.768, 21.179], ["Mo", 0.0, 6.739, 21.645], ["Mo", 1.575, 17.864, 21.787], ["Mo", 0.0, 9.886, 22.059], ["Mo", 1.575, 1.803, 22.32], ["Mo", 0.0, 12.977, 22.497], ["Mo", 1.575, 4.91, 22.897], ["Mo", 0.0, 16.053, 23.055], ["Mo", 1.575, 8.049, 23.398], ["Mo", 0.0, -0.008, 23.603], ["Mo", 1.575, 11.17, 23.837], ["Mo", 0.0, 3.099, 24.15], ["Mo", 1.575, 14.256, 24.341], ["Mo", 0.0, 6.22, 24.693], ["Mo", 1.575, 17.348, 24.892], ["Mo", 0.0, 9.344, 25.168], ["Mo", 1.575, 1.284, 25.429], ["Mo", 0.0, 12.447, 25.651], ["Mo", 1.575, 4.396, 25.97], ["Mo", 0.0, 15.541, 26.176], ["Mo", 1.575, 7.52, 26.481], ["Mo", 0.0, 18.641, 26.714], ["Mo", 1.575, 10.635, 26.968], ["Mo", 0.0, 2.582, 27.247], ["Mo", 1.575, 13.73, 27.478], ["Mo", 0.0, 5.695, 27.772], ["Mo", 1.575, 16.827, 28.01], ["Mo", 0.0, 8.809, 28.275], ["Mo", 1.575, 0.766, 28.534], ["Mo", 0.0, 11.915, 28.782], ["Mo", 1.575, 3.878, 29.059], ["Mo", 0.0, 15.018, 29.296], ["Mo", 1.575, 6.993, 29.572]], "upper_crystal": {"fills_the_heights_above_A": 29.695, "vectors_A": [[-3.1508, 0.0, 0.0], [0.0, -19.1654, 0.0], [1.5754, -8.0288, 0.259]], "atoms_A": [["Mo", 0.0, 0.0, 23.608]]}}, "run_times": ["r²SCAN relaxation between two leads, in our DFT code (161 atoms): 790 s on 32 vCPUs (AMD EPYC).", "r²SCAN transmission in our DFT code (223 atoms): 2,137 s on 32 vCPUs (AMD EPYC).", "PBEsol transmission in our DFT code (223 atoms): 1,837 s on 32 vCPUs (AMD EPYC).", "LAK transmission in our DFT code, in which at least one calculation stopped for want of memory (223 atoms): 713 s on 32 vCPUs (Intel Xeon).", "LAK transmission in our DFT code (223 atoms): 225 s on one H100."]}